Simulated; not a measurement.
{"formula": "LaAg2Al", "space_group": "P6_3/mmc", "property": "optical response and colour of a metal", "method": {"name": "r²SCAN", "program": "dft", "known_error": "In our tests on 21 metals, its reflectance near 633 nm missed the measured one by 4 percentage points in the median, but by 19 to 28 in copper, TiN and AuAl₂, and in an earlier test by 38 in VN."}, "notes": ["The spectrum is that of independent particles, without local fields or spin–orbit coupling. The free electrons' damping isn't calculated, but taken as 0.1 eV. The transitions between bands are smeared by 0.1 eV, and their lifetimes, which would smooth peaks and dips, are left out.", "A reflectance is a flat surface's at normal incidence, and the colour is that of its mirror reflection in daylight. They and ε are means over polarisations. The film is free-standing and has that mean ε, and the sunlight is AM1.5G. The sphere is far smaller than the wavelength, and a value for a range is a mean over photon energy.", "r²SCAN puts the filled d bands of Ag too high, so any transitions from them begin too low, in a true metal by some tenths of an eV. r²SCAN misplaces the f levels of La, so the transitions from or to them are unreliable.", "The lowest plasmon is taken as the first energy at which ε₁ rises through zero with an ε₂ under 2, or under 5 if that zero is sharp. The strongest peak of energy loss can lie far higher. Over 8 eV ε₁ often grazes zero, so the plasmon can be many eV wide, and another zero could have counted. Its energy hasn't been tested against measurement."], "structure": {"cell": {"a": 4.59, "c": 10.093}, "sites": [["La", "2c", "1/3", "2/3", 0.25], ["Ag", "4f", "1/3", "2/3", 0.5666], ["Al", "2a", 0, 0, 0]], "relaxed_in": "r²SCAN", "starting_structure": "a guess, made by putting other elements into a known structure and scaling its cell"}, "values": {"unscreened_plasma_energy_of_free_electrons_eV": 4.3, "least_unscreened_plasma_energy_over_polarisations_eV": 2.6, "polarisation_of_plasmon_and_onset": "across c", "lowest_plasmon_eV": 10.47, "interband_onset_eV": null, "reflectance_percent": {"450 nm": 52, "550 nm": 56, "633 nm": 54, "650 nm": 54}, "permittivity_at_633_nm": {"ε1": -3.1, "ε2": 15}, "interband_ε2": {"0.5 eV": 68, "0.75 eV": 32, "1 eV": 14, "1.25 eV": 16, "1.5 eV": 18, "2 eV": 15, "3 eV": 7.0, "5 eV": 7.4}, "plasmonic_quality_−ε1/ε2_at_633_nm": 0.2, "colour_CIELAB": {"L*": 79, "a*": -1, "b*": 3, "C*": 3}, "sunlight_absorbed_by_an_opaque_piece_percent": 40, "daylight_through_a_10_nm_film_percent": 33, "width_of_hyperbolic_range_eV": 0.0, "absorption_of_a_small_sphere_in_water_um2_per_um3": {"400 to 700 nm": 27, "700 to 1350 nm": 7.3}, "mean_interband_ε2_from_800_to_2500_nm": 25}, "ground_state": {"method": "r²SCAN", "program": "dft", "energy_above_hull_meV_per_atom": 73, "magnetic_order": "none"}, "notes_on_the_results": {"notes": ["The free electrons' plasma energy is 4.30 eV (4.9 across c and 2.6 along c). The plasmon is given for light polarised across c, where the crystal conducts best. That polarisation's ε₁ first rises through zero at 3.18 eV, but with an ε₂ of 4.0 that is too damped to count as a plasmon. With such a loss a zero counts only if its width is under a fifth of its energy, and this one's width is 0.68 eV. The lowest zero that is sharp, or has little loss, is the plasmon at 10.47 eV. By axis, the lowest plasmons are: none under 8 eV (a zero at 3.18 eV is too damped) across c and 5.92 eV (a zero at 1.28 eV is too damped) along c.", "Up to 8 eV, the mean ε₂ of the transitions between bands has local peaks of 18 at 1.4 eV and 8.1 at 3.8 eV. For light polarised across c, the ε₂ of the transitions between bands is already over 1 at 0.3 eV, the lowest energy that is looked at, so no onset is given. A clear window, in which it stays under 1 just above the plasmon, is looked for only where the plasmon lies under 5 eV.", "At 633 nm, by axis, ε is −4.8 + 14i across c and 0.30 + 17i along c. Depending on the polarisation, it reflects 56% across c and 51% along c, a contrast of 5 points.", "Between 0.5 and 5 eV, a small sphere of it in water absorbs with its most prominent peak at 3.04 eV, where its cross-section for each volume is 51 μm² per μm³ and ε is −1.6 + 4.5i for the polarisation that absorbs most. By 5 eV that cross-section has risen further, to 62. The sphere's plasmon needs ε₁ near −3.5 and a small ε₂.", "From 3.19 eV to 4.31 eV, ε₁ is negative for one polarisation and positive for another, and that is the widest of several such stretches. But to count as hyperbolic it has to be larger in size than ε₂ in both, and no such range is 0.05 eV wide. Within that stretch it comes nearest at 3.34 eV, where ε is 1.7 + 4.3i across c and −3.3 + 8.3i along c.", "The remaining notes are on the crystal's structure and ground state.", "Another structure of this formula, one from Alexandria in space group Pnma, lies 30 meV per atom below the crystal."]}, "run_times": {"this_property": ["r²SCAN single point with independent-particle optics (8 atoms, 500 k-points, 130 bands, k·p interpolation between the k-points): 1.7 min on 4 vCPUs (Intel Xeon)."]}}